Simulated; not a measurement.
{"formula": "MnNb(PO4)2", "space_group": "P2_1/m", "property": "magnetic ground state among collinear orders", "method": {"name": "r²SCAN+U (U = 1.7 eV on Mn)", "program": "dft", "known_error": "On oxides and halides with a U in our tests, it told rightly whether a magnet has a net moment or is an antiferromagnet in 158 of 184, missed measured ordered moments by 0.3 μB on average, and gave an order to 10 of 11 that really have none. Its competing phases and elements may have used any of our builds. Put on one zero, their energies agreed within 0.13 meV per atom in nine of ten, but about one magnetic run in fifty ended in another state."}, "notes": ["The moments are spins alone, and a site's is that within a sphere whose radius is about 0.4 of its atom's shortest bond. That holds only a third to three quarters of a 4d or 5d ion's spin."], "caution": "Some of these results are doubtful; see the notes after them.", "values": {"magnetic_order": "ferrimagnetic", "kind_of_order_is_decided_in_this_method": false, "net_moment_μB_per_formula_unit": 4.0, "magnetisation_T": 0.31, "site_moments_μB": {"Mn": 4.12, "Nb": -0.49}, "list_of_orders": [{"order": "spins opposed in all of the Mn–Nb pairs at 3.95 Å, all at 5.17 Å and all of the Mn–Mn pairs at 5.35 Å", "energy_meV_per_magnetic_atom": -5.5}, {"order": "the ground state's order (spins opposed in all of the Mn–Nb pairs at 3.95 Å, all at 5.17 Å and none of the Mn–Mn pairs at 5.35 Å)", "energy_meV_per_magnetic_atom": -5.2}, {"order": "spins opposed in all of the Mn–Nb pairs at 3.95 Å, none at 5.17 Å and all of the Mn–Mn pairs at 5.35 Å", "energy_meV_per_magnetic_atom": -4.7}, {"order": "parallel spins", "energy_meV_per_magnetic_atom": 0}]}, "structure": {"cell": {"a": 4.927, "b": 6.048, "c": 10.001, "beta": 92.26}, "sites": [["Mn", "2e", 0.0801, 0.25, 0.2187], ["Nb", "2e", 0.4176, 0.25, 0.7151], ["P", "2e", 0.6043, 0.25, 0.4144], ["P", "2e", 0.8593, 0.25, 0.9041], ["O", "2e", 0.1587, 0.25, 0.8682], ["O", "2e", 0.3008, 0.25, 0.3964], ["O", "2e", 0.6923, 0.25, 0.5628], ["O", "2e", 0.8318, 0.25, 0.0524], ["O", "4f", 0.2943, 0.5544, 0.1691], ["O", "4f", 0.2652, 0.5471, 0.6576]], "relaxed_in": "r²SCAN+U (U = 1.7 eV on Mn)", "starting_structure": "a calculated one from the Materials Project"}, "ground_state": {"method": "r²SCAN+U", "program": "dft", "energy_above_hull_meV_per_atom": 86}, "notes_on_the_results": {"notes": ["By their coarse meshes of k-points, the list's energies can be several meV off.", "The magnetic order is undecided, since the lowest states are too close to rank with confidence. One of them has opposed spins and no net moment, and the values are for another. Spins are opposed in all of the Mn–Nb pairs at 3.95 Å and in all at 3.97 Å.", "No state is clearly lower than this one, of those found from 15 collinear starts. The list's distances and energies, per Mn or Nb atom, are from rougher runs with fewer k-points, on the structure relaxed from parallel spins. With the full k-points, and relaxed only where that promised a gain, this state lies 5.2 meV per Mn or Nb atom below parallel spins. Relaxing this order promised next to no gain, so its structure is the one to which the parallel start relaxed. The list leaves out further states, from −4.4 up.", "The crystal has moments on Nb, which has no U, and in our tests on such compounds the gap in r²SCAN+U was typically a third of HSE06's."]}}